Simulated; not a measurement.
{"property": "adsorption energy beyond DFT", "adsorbate": "MeNH2", "adsorbate_name": "methylamine", "adsorbate_formula": "CH5N", "surface": "TiN(111), with a full layer of NH in the places of the next N", "series": ["Adsorption of ammonia and the methylamines on TiN(111), with a full layer of NH in the places of the next N, changing the number of methyl groups", "Adsorption of ammonia and the primary amines, RNH2, on TiN(111), with a full layer of NH in the places of the next N, changing the group R"], "definition": "The energy of the slab with one adsorbate, less those of the relaxed clean slab and the free adsorbate, so that a negative one means binding. It has no zero-point, thermal or spin–orbit term.", "slab": "The slab was cut from the bulk crystal, with 7 atomic layers, of which 4 are Ti. The lowest 3 are held at the bulk's places. A held layer of O covers its back. Its cell has 48 Ti, 48 N, 12 H and 12 O, and one adsorbate on one side, which is 1.08 per nm².", "structures": "A value beyond DFT is from single points on r²SCAN+rVV10's lattice and structures, and not at its own minimum. The structure with the adsorbate is the lowest found in which it stays whole, from poses that learned potentials proposed. No atom of it is within bonding distance of the surface, and it has no ordinary hydrogen bond.", "methods": {"RPA": "Exact exchange and the RPA's correlation on PBEsol's orbitals, with PAW, cutoffs of 570 eV for the orbitals and 200 eV for the response, and the DFT code's own corrections for that cutoff and for the mesh. It takes the whole slab, without spin, in a cell 26 Å high, with a shifted 2×2 mesh, and the free adsorbate in a box. The slab has Fermi–Dirac smearing of 0.1 eV.", "the functionals": "Plane-wave PAW DFT, with a dipole correction and Gaussian smearing of 0.2 eV, extrapolated to none. r²SCAN+rVV10 relaxed the slabs at a cutoff of 570 eV with a shifted 2×2 mesh, and their energies are single points with a shifted 3×3 mesh. rev-vdW-DF2 and vdW-DF2 each relaxed the lowest structure and its references again, with no search of its own (so a looser form may be lower in it) and with the slab scaled to its own lattice, at 510 eV (570 for vdW-DF2). The free adsorbate is in a box, at Γ with 0.01 eV of smearing. The DFT code's cutoffs are the middle of a smooth edge, and its single points have its search for lower electronic states. The slab's runs have no spin."}, "known_errors": {"beyond DFT": "This sort of face and adsorbate is unchecked against measurements. In tests of convergence alone, a finer mesh or a higher response cutoff moved the RPA by 0.01 eV (1%) on average.", "the functionals": "This sort of face wasn't checked against measurements. On others r²SCAN+rVV10 mostly bound small adsorbates too strongly, with mean errors of 23% for atoms, radicals and CO on bare metals, 31% for other molecules there and 41% on bare conducting compounds. Against the RPA on its own structures, on Cu, Ru, Mo and TiN, r²SCAN+rVV10 bound molecules more strongly by 0.42 eV on average (44%, in 38 cases), and atoms and radicals by 0.45 eV (12%, in 17). rev-vdW-DF2 did so by 21% and 13%. In 70 random cases, two searches that were at least as thorough as this one differed by over 0.05 eV in five (by up to 1.2 eV, or about 50%), and in a sixth only one of them found a minimum with the molecule whole. So a lower structure is missed in a few per cent or more. In 25 cases, 1.3 to 2 times the area moved the energy by 0.02 eV on average (1%), and 0.19 at most. On ten metallic faces two more held layers moved CO's and O's energies by 0.06 eV on average (2%), and by 0.13 at most."}, "notes": ["The full, ordered layer is an idealised ending."], "adsorption_energy_eV": {"RPA": -0.24, "r²SCAN+rVV10": -0.33, "rev-vdW-DF2": -0.27, "vdW-DF2": -0.27}, "agreement": "All the methods agree on the sign.", "structure": {"about": "In Å, from the slab's nearest atom, with z along the outward normal.", "cell_ang": [[10.347, 0.0, 0.0], [-5.174, 8.961, 0.0], [0.0, 0.0, 27.0]], "adsorbate": ["C 1.16 1.42 2.21", "N 1.93 0.25 1.83", "H 1.54 2.29 1.67", "H 0.08 1.36 1.99", "H 1.28 1.62 3.27", "H 1.80 0.04 0.84", "H 1.61 -0.57 2.34"], "nearest_atoms_of_the_slab": ["H 0.00 0.00 0.00", "H 2.90 1.52 0.00", "H 2.86 -1.54 0.00", "H 0.13 3.01 0.01", "N 0.16 0.02 -1.00", "N 2.76 1.52 -1.01", "N 2.76 -1.48 -1.00", "H 2.75 4.50 0.01", "N 0.16 3.01 -1.00", "H -2.45 1.50 0.01", "Ti 1.04 1.52 -2.05", "Ti 1.03 -1.47 -2.06", "Ti 3.62 0.02 -2.09", "H 0.16 -2.99 0.01", "H 5.30 0.01 0.01", "N 2.75 4.51 -1.01", "N 0.16 -2.97 -1.00"]}, "run_times": ["the RPA on PBEsol's orbitals, in the DFT code (127 atoms): 217 s on one H100.", "the RPA on PBEsol's orbitals, in the DFT code (120 atoms): 188 s on one H200.", "the RPA on PBEsol's orbitals, for the free adsorbate, in the DFT code (7 atoms): 20 s on one H200."]}